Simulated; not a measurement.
{"formula": "La2IrZn", "space_group": "P2_1/m", "property": "plasma frequency and Fermi velocity", "method": {"name": "r²SCAN", "program": "The DFT code and BoltzTraP2 26.3.1", "known_error": "In our tests on 28 metals, its plasma frequencies missed the measured ones by 13% in the median and were mostly too high, most of all in the magnets Fe and FeSn, at 1.7 and 2.6 times the measured."}, "notes": ["BoltzTraP2 interpolated the bands from 5535 irreducible k-points. The sums over the Fermi surface are at 300 K, without spin–orbit coupling. The plasma frequency is Drude's, unscreened. All electrons are taken to have one mean free path λ, which isn't calculated. Correlations that make electrons heavier are left out."], "caution": "The crystal's structure or ground state is in some doubt; see the notes after the results.", "structure": {"cell": {"a": 6.119, "b": 4.413, "c": 8.137, "beta": 111.41}, "sites": [["La", "2e", 0.1815, 0.25, 0.4182], ["La", "2e", 0.7255, 0.25, 0.941], ["Ir", "2e", 0.1383, 0.25, 0.784], ["Zn", "2e", 0.6355, 0.25, 0.2849]], "relaxed_in": "r²SCAN", "starting_structure": "a calculated one from the Alexandria database"}, "values": {"plasma_frequency_eV": 3.58, "rms_fermi_velocity_1e5_m_per_s": 3.88, "resistivity_times_mean_free_path_1e-16_ohm_m2": 16.0, "lowest_plasma_frequency_eV": 3.11, "highest_plasma_frequency_eV": 4.03, "resistivity_times_mean_free_path_along_best_axis_1e-16_ohm_m2": 13.0, "resistivity_times_mean_free_path_along_worst_axis_1e-16_ohm_m2": 19.9}, "ground_state": {"method": "r²SCAN", "program": "dft", "energy_above_hull_meV_per_atom": 16, "magnetic_order": "none"}, "notes_on_the_results": {"notes": ["The plasma frequency is 4.03 eV along b, 3.54 at 10° from [101] and 3.11 at 8° from [10−1], with a root mean square of 3.58. On their own k-mesh, these sums have 0.83 states per eV and atom at the Fermi level.", "The resistivity times λ is 13.0 × 10⁻¹⁶ Ω m² along b, 16.5 at 10° from [101] and 19.9 at 7° from [10−1], with a harmonic mean of 16.0.", "The remaining notes are on the crystal's structure and ground state.", "Learned potentials relaxed some other structures of this formula and put them higher, and DFT didn't calculate them, so one may still be lower."]}, "run_times": {"this_property": ["r²SCAN single point with band energies, 12 runs (8 atoms, 240 k-points): from 14 s (bands at 104 k-points) to 55 s (bands at 1,845 k-points) on 16 vCPUs (AMD EPYC), summing to 6.8 min.", "BoltzTraP2, band interpolation and Boltzmann transport, 4 runs (8 atoms, 6 bands): from 3 s (104 irreducible k-points) to 19 s (2,050 irreducible k-points) on 4 vCPUs (Intel Xeon), summing to 31 s.", "BoltzTraP2, band interpolation and Boltzmann transport (8 atoms, 6 bands, 5,535 irreducible k-points): 78 s on 32 vCPUs (Intel Xeon).", "Together these used 2.5 vCPU-hours."]}}